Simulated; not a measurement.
{"material": "amorphous Si₇₈Al₂₂ oxynitride with 60% N", "family": "silicate glasses and oxynitrides", "design": {"base": "Si", "second": "Al", "second_percent": 22, "third": null, "third_percent": 0, "fourth": null, "fourth_percent": 0, "nitrogen": 60}, "nominal_atomic_percent": {"Al": 8.97, "N": 35.55, "O": 23.7, "Si": 31.79}, "method": "One cell of this glass, which learned potentials quenched from the melt and DFT then relaxed. One cell's values scatter about the glass's. Springs kept the hot anions from pairing. So fast a quench leaves more disorder than a real glass has, and the composition may really crystallise or unmix. VASP then calculated the cells in r²SCAN+rVV10 at one k-point, without spin. A learned potential proposes how the ions follow a strain or a field, and directions in which it slides are pinned. That can leave one cell's modulus a fifth too high. The moduli are Voigt's averages, an upper bound. Neighbours are counted within 1.32 times the cation's usual distance to its three nearest anions, and their means are over the cations. The mean bond length averages each kind of bond's median. The formation energy is from the elements' crystals and molecules, with no correction. The electrons' responses are plain r²SCAN's. The spectrum is of independent electrons on a finer mesh, with the empty bands raised by HSE06's shift. Tauc's line is fitted where α is 30,000 to 200,000 per cm, and no gap is given where it ends well below the cells' lowest transitions. The index is at 633 nm, from ε∞ in a finite field, with that spectrum's dispersion.", "check_against_measurements": {"summary": "Against measurements on dense films and bulk glasses of oxides and oxynitrides, this method's mean error, and its root-mean-square error in a change, were: density 1% low and 5% (45 cases); Young's modulus 18% low and 21% (29 cases); index 1% high and 3% (34 cases); dielectric constant κ 3% low and 37% (76 cases); Tauc gap 13% low and 23% (31 cases, and 1 with no value). Over amorphous materials of all sorts, they were 1% high and 2% for 50 bond lengths, and 1% high and 13% for 53 coordination numbers. No formation energy or thermal conductivity was compared.", "properties": {"density": {"bar": "met", "least_change_taken_as_resolved": "12%"}, "Young's modulus": {"bar": "missed, with an error in a change of 21% (23% among films), against a bar of 11% and 64% for predicting no change", "least_change_taken_as_resolved": "26%"}, "refractive index": {"bar": "missed, with an error in a change of 4.1% among films, against a bar of 3.5% and 19% for predicting no change", "least_change_taken_as_resolved": "7%"}, "dielectric constant κ": {"bar": "missed, with an error in a change of 37% (45% among films), against a bar of 15% and 90% for predicting no change", "least_change_taken_as_resolved": "57%"}, "Tauc gap": {"bar": "missed, with an error in a change of 23%, against a bar of 9% and 39% for predicting no change", "least_change_taken_as_resolved": "26%"}, "mean bond length": {"bar": "missed, with an error in a change of 2.7% among films, against a bar of 2% and 22% for predicting no change", "least_change_taken_as_resolved": "4%"}, "mean coordination number": {"bar": "missed, with an error in a change of 13% (15% among films), against a bar of 10% and 69% for predicting no change", "least_change_taken_as_resolved": "17%"}}}, "atoms_in_the_cell": {"Al": 9, "N": 35, "O": 23, "Si": 31}, "density_g_per_cm3": 2.927, "youngs_modulus_gpa": 168.451, "mean_coordination": 4.025, "mean_bond_length_angstrom": 1.737, "formation_energy_ev_per_atom": -1.776, "bulk_modulus_gpa": 112.839, "shear_modulus_gpa": 67.316, "failures": [], "structure_from_the_learned_potential": {"cubic_cell_side_angstrom": 10.441, "positions_angstrom": {"Al": [[7.67, 10.222, 8.893], [4.541, 9.123, 2.83], [4.703, 8.138, 6.579], [2.405, 9.767, 6.784], [9.305, 3.684, 7.056], [8.879, 8.844, 2.52], [2.258, 1.774, 4.396], [9.54, 8.18, 7.009], [3.907, 5.063, 6.278]], "N": [[2.968, 3.755, 7.304], [9.412, 7.251, 8.644], [5.632, 8.205, 1.645], [6.355, 0.775, 8.124], [7.431, 3.369, 7.544], [9.288, 0.15, 2.212], [1.769, 6.161, 9.077], [8.137, 7.252, 1.735], [2.95, 8.204, 2.917], [6.356, 6.786, 3.974], [6.416, 2.018, 2.411], [6.92, 8.553, 9.453], [1.87, 5.757, 6.383], [4.616, 6.464, 7.224], [4.678, 9.973, 10.026], [10.283, 2.385, 0.678], [1.995, 8.6, 0.174], [1.479, 6.365, 4.112], [0.045, 4.557, 8.207], [9.807, 4.551, 5.409], [3.781, 2.302, 3.51], [1.918, 3.599, 4.553], [4.608, 2.309, 0.319], [5.29, 10.362, 4.063], [5.013, 4.279, 8.981], [6.295, 8.73, 5.988], [3.757, 1.569, 8.441], [4.381, 7.113, 9.879], [9.604, 2.61, 3.407], [1.709, 3.463, 1.927], [6.879, 5.842, 9.034], [2.214, 0.911, 0.266], [3.868, 5.187, 3.064], [0.035, 7.857, 2.236], [7.416, 1.041, 5.697]], "O": [[8.588, 7.283, 5.843], [7.356, 4.281, 4.115], [2.35, 3.441, 9.805], [4.132, 9.622, 7.422], [2.179, 6.486, 1.334], [5.038, 2.254, 6.284], [7.142, 3.407, 10.393], [7.786, 9.057, 4.051], [4.175, 0.238, 2.012], [9.67, 4.898, 2.583], [1.601, 9.939, 8.28], [8.051, 0.772, 10.272], [2.6, 1.056, 6.032], [1.211, 0.803, 3.448], [9.782, 0.181, 4.963], [8.897, 9.872, 7.408], [0.697, 8.366, 6.251], [6.204, 5.278, 2.086], [5.14, 4.624, 5.174], [10.019, 5.756, 0.307], [9.728, 1.973, 6.914], [3.029, 8.314, 5.762], [10.31, 10.243, 10.164]], "Si": [[5.863, 5.092, 3.803], [1.731, 7.281, 5.576], [4.826, 0.24, 8.483], [1.024, 4.909, 5.056], [3.89, 3.049, 9.338], [6.752, 4.095, 8.939], [7.273, 7.719, 5.039], [1.437, 10.041, 9.863], [6.634, 10.093, 4.993], [6.56, 6.887, 2.234], [2.685, 7.061, 10.181], [2.819, 6.464, 2.987], [2.967, 3.746, 3.164], [5.421, 8.465, 10.419], [6.55, 1.977, 6.908], [9.623, 6.448, 1.725], [1.634, 8.15, 1.789], [5.109, 6.002, 8.751], [9.01, 0.713, 6.277], [7.826, 7.185, 9.19], [3.894, 0.737, 0.506], [1.722, 4.848, 7.876], [1.581, 2.501, 0.486], [6.147, 2.641, 0.958], [8.915, 4.047, 4.061], [9.431, 0.835, 0.649], [3.522, 2.197, 6.908], [0.0, 3.353, 2.114], [0.017, 5.964, 9.192], [5.065, 1.325, 3.105], [10.04, 0.931, 3.517]]}}, "structure_relaxed_by_dft": {"cubic_cell_side_angstrom": 10.38, "positions_angstrom": {"Al": [[7.589, 10.147, 8.906], [4.375, 9.092, 2.87], [4.677, 8.082, 6.52], [2.351, 9.719, 6.69], [9.264, 3.636, 7.059], [8.729, 8.828, 2.397], [2.324, 1.797, 4.318], [9.535, 8.151, 7.206], [3.905, 5.086, 6.215]], "N": [[2.959, 3.765, 7.18], [9.361, 7.234, 8.844], [5.562, 8.133, 1.759], [6.306, 0.757, 8.1], [7.416, 3.357, 7.539], [9.313, 0.14, 2.154], [1.759, 6.145, 8.998], [7.978, 7.036, 1.22], [2.746, 8.243, 2.841], [6.888, 6.606, 3.88], [6.502, 1.733, 2.323], [6.876, 8.548, 9.556], [1.891, 5.758, 6.315], [4.597, 6.441, 7.227], [4.557, 9.864, 9.965], [10.164, 2.446, 0.606], [1.809, 8.614, 0.089], [1.296, 6.403, 4.087], [0.078, 4.519, 8.155], [9.759, 4.502, 5.417], [3.826, 2.39, 3.411], [1.891, 3.598, 4.461], [4.753, 2.138, 0.268], [5.169, 10.328, 4.078], [5.025, 4.254, 8.942], [6.269, 8.614, 5.856], [3.731, 1.568, 8.374], [4.323, 7.078, 9.89], [9.628, 2.543, 3.373], [1.671, 3.466, 1.864], [6.864, 5.854, 9.11], [2.124, 0.946, 0.24], [3.663, 5.295, 2.941], [10.221, 7.771, 2.141], [7.379, 1.009, 5.677]], "O": [[8.691, 7.339, 5.924], [7.358, 3.924, 4.18], [2.45, 3.453, 9.754], [4.08, 9.549, 7.352], [1.988, 6.534, 1.268], [5.047, 2.303, 6.241], [7.177, 3.38, 10.366], [7.772, 9.036, 3.956], [4.069, 0.235, 2.006], [9.521, 4.84, 2.597], [1.528, 10.035, 8.163], [7.776, 0.918, 10.373], [2.627, 1.072, 5.951], [1.286, 0.748, 3.427], [9.76, 0.139, 4.953], [8.823, 9.827, 7.458], [0.757, 8.376, 6.362], [6.106, 5.161, 2.186], [5.116, 4.775, 5.034], [10.029, 5.499, 0.331], [9.694, 1.93, 6.898], [3.029, 8.264, 5.641], [10.064, 10.322, 9.956]], "Si": [[6.171, 5.008, 3.871], [1.681, 7.278, 5.538], [4.761, 0.218, 8.432], [1.017, 4.897, 5.016], [3.992, 2.988, 9.348], [6.764, 4.118, 8.959], [7.428, 7.702, 5.03], [1.305, 10.076, 9.731], [6.556, 10.04, 4.932], [6.512, 6.768, 2.178], [2.613, 7.078, 10.1], [2.607, 6.501, 2.934], [2.948, 3.813, 3.077], [5.354, 8.422, 0.053], [6.532, 1.977, 6.892], [9.508, 6.301, 1.632], [1.45, 8.169, 1.706], [5.114, 5.988, 8.753], [8.966, 0.671, 6.264], [7.829, 7.141, 9.668], [3.813, 0.709, 0.492], [1.748, 4.838, 7.804], [1.549, 2.555, 0.418], [6.443, 2.138, 0.75], [8.939, 3.911, 4.094], [9.32, 0.935, 0.654], [3.518, 2.215, 6.853], [10.372, 3.348, 2.069], [0.028, 5.897, 9.165], [5.06, 1.327, 3.03], [10.061, 0.872, 3.506]]}}, "run_times": ["melt and quench on the learned potential PET-MAD-S 1.6 (with VASP's single points, to correct its pressure), 6 runs (96 to 101 atoms): 6,242 to 6,623 s each on 4 vCPUs (AMD EPYC).", "r²SCAN+rVV10 relaxation in VASP, 6 runs (96 to 101 atoms): 208 to 578 s each on 16 vCPUs (AMD EPYC).", "r²SCAN response to a field in VASP, 4 runs (96 to 98 atoms): 532 to 893 s each on 16 vCPUs (AMD EPYC, Intel Xeon).", "r²SCAN+rVV10 force constants in VASP, 4 runs (96 to 98 atoms): 426 to 963 s each on 16 vCPUs (AMD EPYC).", "r²SCAN+rVV10 elastic constants in VASP, 6 runs (96 to 101 atoms): 458 to 987 s each on 16 vCPUs (AMD EPYC, Intel Xeon).", "HSE06 levels in VASP, 4 runs (96 to 98 atoms): 93 to 128 s each on 16 vCPUs (AMD EPYC).", "r²SCAN optical spectrum in VASP, 4 runs (96 to 98 atoms): 290 to 512 s each on 16 vCPUs (AMD EPYC, Intel Xeon)."]}